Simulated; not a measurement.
{"formula": "Zr2TiAl", "space_group": "Fm-3m", "property": "magnetic moments under pressure", "method": {"name": "r²SCAN, from cells of slightly less and more volume with the shape and atoms relaxed, at 0 K", "program": "dft", "known_error": "In our tests of r²SCAN on three strongly magnetic metals, the net moment's fall with pressure was within 12% of the measured one in two of them, but three times too small in YFe₂, and in 29 crystals whose d ln m/d ln V was 1 or more, another meta-GGA found no magnetic order in half, and typically differed by a factor of two in the rest."}, "notes": ["The remaining notes are on the crystal's structure and ground state.", "A real form can lie above another if it is made at high pressure or temperature. DFT can also misrank two forms, as r²SCAN puts rutile above anatase, and hcp Co above bcc.", "r²SCAN can give a metal moments that are too large, or that the real one lacks, and can choose the wrong order."], "caution": "The crystal's structure or ground state is in some doubt; see the notes after the results.", "structure": {"cell": {"a": 6.855}, "sites": [["Zr", "8c", 0.25, 0.25, 0.25], ["Ti", "4a", 0, 0, 0], ["Al", "4b", 0.5, 0.5, 0.5]], "relaxed_in": "r²SCAN", "starting_structure": "a calculated one from the Materials Project"}, "values": {"log_moment_slope_with_log_volume": 0.7, "hydrostatic_bulk_modulus_GPa": 103}, "ground_state": {"method": "r²SCAN", "program": "dft", "energy_above_hull_meV_per_atom": 69, "magnetic_order": "ferromagnetic"}, "notes_on_the_results": {"notes": ["With 2% less and more volume (steps of 0.02 in ln V), and the shape and atoms relaxed, in the same magnetic order, the pressure changes by +2.14 and −1.99 GPa, which is a bulk modulus of 103 GPa.", "The integral of the spin density's size, which is 0.69 μB per atom, changes by −1.42% when squeezed and by +1.39% when stretched, so d ln m/d ln V is 0.70. The net moment changes by −0.029 and +0.027 μB per formula unit.", "The remaining notes are on the crystal's structure and ground state.", "Another structure of this formula, one from Alexandria in space group P4/mmm, lies 39 meV per atom below the crystal."]}, "run_times": {"this_property": ["r²SCAN relaxation in a fixed cell, 3 runs (4 atoms, 14×14×14 k-mesh, spin-polarised, 1 step): 7 to 11 s each on 16 vCPUs, summing to 26 s."]}}